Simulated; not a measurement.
{"formula": "SrAu12", "space_group": "I4/mmm", "property": "plasma frequency and Fermi velocity", "method": {"name": "r²SCAN", "program": "The DFT code and BoltzTraP2 26.3.1", "known_error": "In our tests on 28 metals, its plasma frequencies missed the measured ones by 13% in the median and were mostly too high, most of all in the magnets Fe and FeSn, at 1.7 and 2.6 times the measured."}, "notes": ["BoltzTraP2 interpolated the bands from 1503 irreducible k-points. The sums over the Fermi surface are at 300 K, without spin–orbit coupling. The plasma frequency is Drude's, unscreened. All electrons are taken to have one mean free path λ, which isn't calculated. Correlations that make electrons heavier are left out."], "structure": {"cell": {"a": 9.432, "c": 5.675}, "sites": [["Sr", "2a", 0, 0, 0], ["Au", "8f", 0.25, 0.25, 0.25], ["Au", "8i", 0.3491, 0, 0], ["Au", "8j", 0.2825, 0.5, 0]], "relaxed_in": "r²SCAN", "starting_structure": "a calculated one from the Alexandria database"}, "values": {"plasma_frequency_eV": 5.19, "rms_fermi_velocity_1e5_m_per_s": 9.2, "resistivity_times_mean_free_path_1e-16_ohm_m2": 17.8, "lowest_plasma_frequency_eV": 4.68, "highest_plasma_frequency_eV": 5.42, "resistivity_times_mean_free_path_along_best_axis_1e-16_ohm_m2": 16.9, "resistivity_times_mean_free_path_along_worst_axis_1e-16_ohm_m2": 20.1}, "ground_state": {"method": "r²SCAN", "program": "dft", "energy_above_hull_meV_per_atom": 12, "magnetic_order": "none"}, "notes_on_the_results": {"notes": ["The plasma frequency is 5.42 eV in the ab plane and 4.68 along c, with a root mean square of 5.19. On their own k-mesh, these sums have 0.24 states per eV and atom at the Fermi level.", "The resistivity times λ is 16.9 × 10⁻¹⁶ Ω m² in the ab plane and 20.1 along c, with a harmonic mean of 17.8."]}, "run_times": {"this_property": ["r²SCAN single point with band energies (13 atoms, 180 k-points, bands at 42 k-points): 23 s on 4 vCPUs (AMD EPYC).", "r²SCAN single point with band energies, 10 runs (13 atoms, 180 k-points): from 18 s (bands at 94 k-points) to 43 s (bands at 320 k-points) on 16 vCPUs (AMD EPYC), summing to 5.2 min.", "BoltzTraP2, band interpolation and Boltzmann transport, 5 runs (13 atoms, 5 bands): from 9 s (42 irreducible k-points) to 20 s (1,503 irreducible k-points) on 4 vCPUs, summing to 64 s.", "Together these used 90 vCPU-minutes."]}}